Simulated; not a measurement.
{"formula": "BaGa2Si2", "space_group": "Cmcm", "property": "band gap", "method": {"name": "HSE06, without phonons or spin–orbit coupling", "program": "dft", "known_error": "In our tests HSE06 closed several narrow gaps, of up to 0.3 eV, and an optical one of 0.75 eV. A zero can also be false where the real crystal has a lower symmetry."}, "values": {"band_gap_eV": 0.0}, "structure": {"cell": {"a": 4.286, "b": 10.74, "c": 9.963}, "sites": [["Ba", "4c", 0, 0.0855, 0.25], ["Ga", "8f", 0, 0.384, 0.0337], ["Si", "8f", 0, 0.2003, 0.629]], "relaxed_in": "r²SCAN", "starting_structure": "a calculated one from the Alexandria database"}, "ground_state": {"method": "r²SCAN", "program": "dft", "energy_above_hull_meV_per_atom": 10, "band_gap_eV": 0.0, "magnetic_order": "none"}, "run_times": {"this_property": ["HSE06 single point with band energies (10 atoms, 96 k-points, bands at 10 k-points): 16 s on 16 vCPUs (AMD EPYC)."]}}